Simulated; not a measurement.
{"formula": "WF5", "space_group": "C2/c", "property": "band gap and magnetic moments under pressure", "method": {"name": "r²SCAN+U+rVV10 (U = 3 eV on W), from cells of slightly less and more volume with the shape and atoms relaxed, at 0 K", "program": "dft", "known_error": "In our tests of r²SCAN on nine mostly stiff crystals without moments, the gap's dE/d ln V was on average 1.0 eV from the measured one and its dE/dP 7 meV per GPa, though a soft crystal's error per GPa can be many times that, and those tests say nothing of a magnet's slopes."}, "notes": ["Its molecules, chains or layers are only weakly bound to one another, so the modulus, and any slope per GPa, is rough.", "The slopes leave out spin–orbit coupling, which can change them.", "The remaining notes are on the crystal's structure and ground state.", "The magnetic orders were compared without spin–orbit coupling, which is strong on W, and can change which is lowest.", "r²SCAN+U+rVV10 can choose the wrong magnetic order, or give one to a crystal that really has none.", "A U can give moments to a compound with one d electron that really has none, as it does the metal SrVO₃, and VO₂, whose ions really pair."], "caution": "Some of these results are doubtful; see the notes after them.", "values": {"gap_slope_with_pressure_meV_per_GPa": -24.9, "gap_slope_with_log_volume_eV": 0.56, "least_direct_gap_slope_with_log_volume_eV": 0.34, "log_moment_slope_with_log_volume": 0.0, "hydrostatic_bulk_modulus_GPa": 22.4}, "structure": {"cell": {"a": 9.582, "b": 4.77, "c": 7.531, "beta": 113.71}, "sites": [["W", "4a", 0, 0, 0], ["F", "4e", 0, 0.1538, 0.25], ["F", "8f", 0.0956, 0.3183, 0.9558], ["F", "8f", 0.1934, 0.1394, 0.6391]], "relaxed_in": "r²SCAN+U+rVV10 (U = 3 eV on W)", "starting_structure": "a calculated one from the Materials Project"}, "ground_state": {"method": "r²SCAN+U+rVV10", "program": "dft", "energy_above_hull_meV_per_atom": 56, "band_gap_eV": 1.74, "band_gap_with_spin_orbit_eV": 1.73, "magnetic_order": "ferromagnetic", "kind_of_order_is_decided_in_this_method": false}, "notes_on_the_results": {"notes": ["With 2% less and more volume (steps of 0.02 in ln V), and the shape and atoms relaxed, in the same magnetic order, the pressure changes by +0.49 and −0.41 GPa, which is a bulk modulus of 22.4 GPa. Each 1% of volume changes a by 0.35%, b by 0.48% and c by 0.10%, and the angles too.", "The r²SCAN+U+rVV10 gap changes by −12 meV when squeezed and by +11 meV when stretched, so dE/d ln V is 0.56 eV and dE/dP is −24.9 meV per GPa.", "The least direct gap changes by −7 meV when squeezed and by +7 meV when stretched, so its dE/d ln V is 0.34 eV and its dE/dP is −15.4 meV per GPa.", "The integral of the spin density's size, which is 0.18 μB per atom, changes by +0.01% when squeezed and by −0.01% when stretched, so d ln m/d ln V is 0.00. The net moment doesn't change.", "A slope of under 1 eV in the volume is within the method's error, so even its sign is unsure.", "The remaining notes are on the crystal's structure and ground state.", "The crystal's relaxation moved far from the starting structure.", "Another structure of this formula, one built by analogy with a form of MoF₅, in space group C2/m, lies 53 meV per atom below the crystal.", "The magnetic order is undecided, since the lowest states are too close to rank with confidence.", "The gap depends on the order: in r²SCAN+U+rVV10 and on the same k-points, another state, with opposed spins and no net moment, has a gap that is 0.06 eV wider.", "The gap in r²SCAN+U+rVV10 may be too narrow, but a U on Mo or W can also open a gap in a crystal that is really a metal."]}, "run_times": {"this_property": ["r²SCAN+U+rVV10 relaxation in a fixed cell, 7 runs (12 atoms, 240 k-points, spin-polarised): from 12 s (1 step) to 30 s (5 steps) on 16 vCPUs (AMD EPYC), summing to 2.5 min.", "r²SCAN+U+rVV10 single point with band energies, 3 runs (12 atoms, 240 k-points, spin-polarised): from 13 s (bands at 57 k-points) to 14 s (bands at 68 k-points) on 16 vCPUs (AMD EPYC), summing to 41 s.", "Together these used 51 vCPU-minutes."]}}